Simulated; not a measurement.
{"property": "adsorption energy", "adsorbate": "O2", "adsorbate_name": "oxygen", "adsorbate_formula": "O2", "surface": "bare rutile TiO₂(110)", "series": ["Adsorption of light diatomic gases on bare rutile TiO₂(110), changing the molecule", "Adsorption of oxidants on bare rutile TiO₂(110), changing the oxidant", "Adsorption of O2 on the bare (110) faces of rutile oxides, changing the metal", "Adsorption of O2 on bare TiO₂ and SrTiO₃, changing the form and face", "Adsorption of O2 on rutile TiO₂(110), changing how the surface is ended"], "definition": "The energy of the slab with one adsorbate, less those of the relaxed clean slab and the free adsorbate, so that a negative one means binding. It has no zero-point, thermal or spin–orbit term.", "method": "Plane-wave PAW DFT, with a dipole correction and Gaussian smearing of 0.01 eV, extrapolated to none. r²SCAN+rVV10 relaxed the slabs at a cutoff of 570 eV with a shifted 2×2 mesh. rev-vdW-DF2, RPBE-D3, HSE06-D3 and ωB97M-V are self-consistent single points on those structures, at 510 eV (570 for ωB97M-V). D3 is the dftd3 library's, with zero damping for RPBE and Becke–Johnson damping for HSE06. The free adsorbate is in a box, at Γ. The DFT code's cutoffs are the middle of a smooth edge, and its single points have its search for lower electronic states. Its runs with the adsorbate are spin-polarised, with a free moment.", "slab": "The slab was cut from the bulk crystal, with 3 trilayers, of which the lowest is held. Its back has split water, which stands in for the crystal below. Its cell has 78 O, 12 H and 36 Ti, and one adsorbate on one side, which is 0.87 per nm².", "search": "The learned potential PET-MAD with D3 proposed poses from 80 starts and 24 further moves. DFT took a few steps in 17 trials, starting with 0 or 2 unpaired electrons, and went on to relax 5. The search was for the whole molecule, and didn't look for its reactions, whose products may lie much lower. Starts were put in contact, so a barrier may lie between the gas and a structure here.", "known_errors": "Against 25 measured energies of small molecules on bare MgO, TiO₂ and ZnO, r²SCAN+rVV10 passed our check. It missed them by 0.12 eV on average (20% of their mean), always binding too strongly, and changes between like cases by 0.08 eV (23%). The other methods' errors in the energies were 9% in rev-vdW-DF2, 17% in RPBE-D3, 24% in HSE06-D3 and 19% in ωB97M-V. None of those adsorbates was a radical or a reactive fragment, so this case counts as unchecked. In 76 adsorptions of molecules on silicon and, less often, its oxide and nitride, mostly weak ones, the mean differences from our values corrected to CCSD(T) were 8% (0.05 eV) for r²SCAN+rVV10, 10% for rev-vdW-DF2, 12% for ωB97M-V, 15% for RPBE-D3 and 17% for HSE06-D3. In 70 random cases, two searches that were at least as thorough as this one differed by over 0.05 eV in five (by up to 1.2 eV, or about 50%), and in a sixth only one of them found a minimum with the molecule whole. So a lower structure is missed in a few per cent or more. In 25 cases, 1.3 to 2 times the area moved the energy by 0.02 eV on average (1%), and 0.19 at most. In 27 cases on nine crystalline faces, a slab half as thick again moved it by 0.01 eV on average (1%) and 0.08 at most, but on rutile TiO₂(110) the thickness moved it by up to 0.3 eV (12%).", "notes": ["Binding on this face swings with the number of layers. On the bare slab, split water is bound about 0.1 eV (8%) more strongly than the mean for six and seven layers, and NH₃ within 2% of it. The slab's highest filled level lies in its lower half, about 0.3 eV inside the upper half's gap."], "adsorption_energy_eV": {"r²SCAN+rVV10": -0.28, "rev-vdW-DF2": -0.2, "RPBE-D3": -0.11, "HSE06-D3": -0.2, "ωB97M-V": -0.26}, "agreement": "The 5 functionals agree on the sign. They span 0.17 eV, or 61% of r²SCAN+rVV10's value.", "in_r²SCAN+rVV10": {"geometry": {"about": "A bond here is a distance within 0.4 Å of the sum of two covalent radii, or 0.3 Å with H.", "binding": "1 of its O is bonded to 1 Ti of the surface.", "bonds_to_the_surface": {"adsorbate O to surface Ti (which had bonds to 5 O)": {"ang": [2.56], "bond_index_ICOBI": [0.1]}}, "height_of_its_lowest_O_over_the_outermost_O_ang": 1.15, "its_most_changed_bonds_free_and_adsorbed_ang": {"O–O": [[1.205, 1.204]]}, "largest_move_in_the_slab_but_for_H_ang": {"O": 0.03}, "shortest_distance_to_its_periodic_images_ang": 10.0}, "parts_of_the_energy_eV": {"straining_the_slab": 0.01, "straining_the_adsorbate": 0.0, "joining_the_two_in_those_shapes": -0.29}, "rVV10's_term_within_the_whole_eV": -0.13, "bader_charges_e": {"net_on_the_adsorbate's_atoms": 0.0, "at_its_closest_bonds_before_and_after": {"adsorbate O": [0.0, -0.06], "surface Ti (which had bonds to 5 O)": [2.33, 2.33]}}, "dipole_of_the_free_adsorbate_debye": 0.0, "shift_of_the_vacuum_level_on_adsorption_eV": -0.19, "moments_muB": {"free_adsorbate": 2.0, "clean_slab": 0.0, "slab_with_the_adsorbate": 2.0, "of_which_on_the_adsorbate_by_hirshfeld": 1.95}, "vibrations": {"about": "Harmonic and unscaled. The slab is fixed but for atoms bonded to the adsorbate (unless 6.5 or more times as heavy as their partner), so some modes are partly the slab's. The zero-point change is with all of it fixed. The adsorbed list has only modes with over 12% of their kinetic energy on the adsorbate. Modes against the surface are rough, and those under 100 cm⁻¹ aren't listed.", "free_per_cm": [1627], "adsorbed_per_cm": [1615, 159], "change_of_zero_point_energy_on_adsorption_eV": 0.02}, "structure": {"about": "In Å, from the slab's nearest atom, with z along the outward normal.", "cell_ang": [[10.972, 0.0, 0.0], [3.312, 10.46, 0.0], [0.0, 0.0, 27.0]], "adsorbate": ["O 1.00 -0.03 3.24", "O 0.00 -0.06 2.56"], "nearest_atoms_of_the_slab": ["Ti 0.00 0.00 0.00", "O -0.47 -1.87 0.27", "O -1.92 0.11 0.29", "O 1.92 -0.11 0.27", "O 0.48 1.86 0.29", "O 1.90 -2.60 1.41", "O -1.91 2.61 1.41", "O 4.29 -0.87 1.41", "Ti -2.38 -1.75 -0.03", "Ti 2.38 1.74 -0.03"]}}, "orbital_levels_from_the_vacuum_eV": {"about": "A thin slab's edges differ from a thick crystal's, and may be those of either face. An empty level within 1.2 eV of the vacuum is left out.", "r²SCAN+rVV10": {"clean_slab_over_the_whole_zone": {"highest_filled": -7.53, "lowest_empty": -5.3}, "free_adsorbate": {"highest_filled": -7.38, "lowest_empty": -3.94}, "clean_slab_on_the_mesh": {"highest_filled": -7.59, "lowest_empty": -5.22}, "with_the_adsorbate_on_the_mesh": {"highest_filled": -7.4, "lowest_empty": -5.31, "shares_of_those_on_the_adsorbate": [0.0, 0.87]}}, "HSE06": {"clean_slab_over_the_whole_zone": {"highest_filled": -8.26, "lowest_empty": -4.88}, "free_adsorbate": {"highest_filled": -8.58, "lowest_empty": -3.29}, "clean_slab_on_the_mesh": {"highest_filled": -8.33, "lowest_empty": -4.82}, "with_the_adsorbate_on_the_mesh": {"highest_filled": -8.14, "lowest_empty": -4.67, "shares_of_those_on_the_adsorbate": [0.0, 0.73]}}}, "runs_below": "They are those on the slab with its adsorbate, and any that ran out of memory. The references' had like inputs, and are left out with their warnings. The first steps were stopped after six on purpose, which the DFT code can call a failure.", "run_times": ["search for poses with the learned potential PET-MAD-S 1.6.0 and D3 (128 atoms): 989 s on 16 vCPUs (AMD EPYC).", "r²SCAN+rVV10 first steps from several poses in the DFT code, 4 runs (128 atoms): 1,297 to 2,374 s each on 8 vCPUs (AMD EPYC, Intel Xeon).", "r²SCAN+rVV10 relaxation, 5 runs (128 atoms): 349 to 1,739 s each on 8 vCPUs (AMD EPYC, Intel Xeon).", "run in the DFT code that needed more memory: 1,121 s on 8 vCPUs (AMD EPYC).", "r²SCAN+rVV10 forces at displaced structures, for vibrations, in the DFT code (128 atoms): 1,308 s on 16 vCPUs (AMD EPYC).", "r²SCAN+rVV10 single point, 2 runs (128 atoms): 901 to 1,134 s each on 16 vCPUs (AMD EPYC).", "rev-vdW-DF2 and RPBE single points (128 atoms): 1,226 s on 16 vCPUs (Intel Xeon).", "HSE06 single point (128 atoms): 102 s on one H200.", "ωB97M-V single point (128 atoms): 327 s on one H200."]}